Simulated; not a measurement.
{"formula": "ScCo2Ga", "space_group": "Fm-3m", "property": "relaxed structure and formation energy", "method": {"name": "r²SCAN", "program": "dft", "known_error": "On magnetic metals in our tests, it missed measured formation enthalpies by 0.08 eV per atom and volumes by 2% on average. Its competing phases and elements may have used any of our builds. Put on one zero, their energies agreed within 0.13 meV per atom in nine of ten, but about one magnetic run in fifty ended in another state."}, "notes": ["A learned potential took the relaxation's first steps, and DFT finished it. No distortion of lower symmetry was looked for, except any that an order of spins or orbitals brings, so the crystal may be unstable against one.", "The hull is built from a list of measured and predicted phases of these elements, in the same method. Most of those were relaxed by a learned potential and then loosely by DFT, which in a few left the potential's cell as it was.", "In our tests the cohesive energies of 22 transition metals missed by 0.4 eV per atom on average, and a compound carries its elements' errors in proportion.", "The states at the Fermi level are averaged over about 0.1 eV.", "The formation energy is relative to hcp Sc (ferromagnetic in r²SCAN, unlike the real metal; the moments lower that metal by about 40 meV per Sc atom), ferromagnetic fcc Co (lower in r²SCAN than its usual form) and α-Ga.", "Our list of phases has no other structure of this formula, so none was compared.", "The relaxed crystal is itself among the listed phases, one from the Materials Project.", "r²SCAN puts the magnetic metals Cr, Fe and Co too low in energy beside many of their compounds, so one that has been made can seem unstable, most of all where that element is among its competing phases. In our tests, the formation energies of CoSb, Co₂P, Zr₂Co, HfCo₂, FeGe, FeSi and Cr₃Si lay about 0.1 to 0.2 eV per atom above measured ones, but those of Pt's alloys with Cr or Fe (CrPt₃, FePt, FePt₃ and Fe₃Pt) lay about as far below.", "r²SCAN can give a metal moments that are too large, or that the real one lacks, and can choose the wrong order."], "caution": "Some of these results are doubtful; see the notes after them.", "structure": {"cell": {"a": 5.967}, "sites": [["Sc", "4a", 0, 0, 0], ["Co", "8c", 0.25, 0.25, 0.25], ["Ga", "4b", 0.5, 0.5, 0.5]], "relaxed_in": "r²SCAN", "before_relaxation": {"source": "a calculated one from the Open Quantum Materials Database", "space_group": "Fm-3m", "cell": {"a": 5.962}, "sites": [["Sc", "4a", 0, 0, 0], ["Co", "8c", 0.25, 0.25, 0.25], ["Ga", "4b", 0.5, 0.5, 0.5]]}}, "values": {"formation_energy_eV_per_atom": -0.349, "energy_above_hull_meV_per_atom": 39, "cohesive_energy_eV_per_atom": 4.43, "band_gap_eV": 0.0, "states_at_fermi_level_per_eV_per_atom": 0.42, "unenhanced_sommerfeld_coefficient_mJ_per_K2_per_mol_of_atoms": 0.99, "density_g_per_cm3": 7.27, "volume_Å3_per_atom": 13.28, "magnetic_order": "antiferromagnetic", "kind_of_order_is_decided_in_this_method": true, "net_moment_μB_per_formula_unit": 0.0, "dimensions_of_bonding": 3, "is_polar": false, "nearest_neighbours_Å": {"Co–Ga": 2.58, "Sc–Co": 2.58}, "neighbours": {"Sc": "8 Co at 2.58 Å and 6 Ga at 2.98 Å", "Co": "4 Sc at 2.58 Å, 4 Ga at 2.58 Å and 6 Co at 2.98 Å", "Ga": "8 Co at 2.58 Å and 6 Sc at 2.98 Å"}, "lowest_mixture_of_other_formulas": [{"formula": "Sc2Co3Ga", "space_group": "P6_3/mmc", "share_of_atoms": 0.429, "formation_energy_eV_per_atom": -0.416, "structure_is_from": "OQMD"}, {"formula": "Sc3CoGa5", "space_group": "P-62m", "share_of_atoms": 0.321, "formation_energy_eV_per_atom": -0.651, "structure_is_by_analogy": true}, {"formula": "Co", "share_of_atoms": 0.25}], "energy_above_that_mixture_meV_per_atom": 39}, "measured": ["Measured: saturation moment per atom 0.125 μB (at 4.2 or 5 K)."], "notes_on_the_results": {"notes": ["In its magnetic order, a distortion strains the crystal by up to 1.5%, which is averaged out in the structure that is given."]}, "run_times": {"relaxation_and_ground_state": ["The learned potential PET-OMat, first guess at the structure, which DFT may not use (4 atoms): 9 s on 4 vCPUs (AMD EPYC).", "r²SCAN single point, 11 runs: from 4 s (4 atoms, 9×9×9 k-mesh, light settings) to 25 s (8 atoms, 432 k-points, spin-polarised, light settings) on 4 vCPUs, summing to 1.9 min.", "r²SCAN single point (8 atoms, 2,048 k-points, spin-polarised): 23 s on 16 vCPUs (AMD EPYC).", "r²SCAN relaxation, 5 runs (4 atoms): from 8 s (9×9×9 k-mesh, spin-polarised, 5 steps) to 15 s (16×16×16 k-mesh, 4 steps) on 4 vCPUs, summing to 48 s.", "r²SCAN relaxation, 2 runs (8 atoms, 392 k-points, spin-polarised): 22 s (7 steps) and 24 s (10 steps) on 16 vCPUs.", "r²SCAN single point with band energies (8 atoms, 2,048 k-points, bands at 207 k-points, spin-polarised): 88 s on 16 vCPUs (Intel Xeon).", "Together these used 53 vCPU-minutes."]}}